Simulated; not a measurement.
{"formula": "YInSeS", "space_group": "P-6m2", "property": "band gap", "method": {"name": "HSE06, without phonons or spin–orbit coupling, but for the values that name the coupling", "program": "dft", "known_error": "In our tests on 150 semiconductors to which it gave 1 to 4 eV, HSE06 missed the measured gap by 0.3 eV on average, and was up to about 1 eV too narrow in ionic ones."}, "notes": ["In our tests on 16 gaps under 4 eV, HSE06 with the coupling was 0.2 eV narrower than measured on average, and it can be 1 eV narrower in an ionic crystal."], "values": {"band_gap_eV": 1.22, "gap_type": "indirect", "valence_top_at": "Γ", "conduction_bottom_at": "K", "least_direct_gap_eV": 2.36, "least_direct_gap_at": "M", "band_gap_with_spin_orbit_eV": 1.16}, "structure": {"cell": {"a": 4.017, "c": 15.207}, "sites": [["Y", "2g", 0, 0, 0.2426], ["In", "1c", "1/3", "2/3", 0], ["In", "1f", "2/3", "1/3", 0.5], ["Se", "2h", "1/3", "2/3", 0.3517], ["S", "2i", "2/3", "1/3", 0.1453]], "relaxed_in": "r²SCAN+rVV10", "starting_structure": "a calculated one from the Open Quantum Materials Database"}, "ground_state": {"method": "r²SCAN+rVV10", "program": "dft", "energy_above_hull_meV_per_atom": 73, "band_gap_eV": 0.93, "magnetic_order": "none"}, "notes_on_the_results": {"notes": ["The gap with spin–orbit coupling is HSE06's, less the 0.06 eV that the coupling takes from the gap in r²SCAN on this structure."]}, "run_times": {"this_property": ["HSE06 single point with band energies (8 atoms, 98 k-points, bands at 5 k-points): 21 s on 16 vCPUs (AMD EPYC).", "r²SCAN single point, 2 runs (8 atoms): 9 s (72 k-points) and 14 s (243 k-points) on 4 vCPUs (AMD EPYC).", "r²SCAN single point with band energies, 2 runs (8 atoms, 128 k-points): 14 s (bands at 27 k-points) and 20 s (bands at 79 k-points) on 4 vCPUs (AMD EPYC).", "r²SCAN+SOC single point with band energies (8 atoms, 98 k-points, with a search for the band edges over many further k-points): 22 s on 16 vCPUs (AMD EPYC).", "Together these used 15 vCPU-minutes.", "Of these, the runs added for a study of the band edges with spin–orbit coupling (methods run: r²SCAN, r²SCAN+SOC) used 9.7 vCPU-minutes.", "A calculation may also rest on runs that weren't added for it."]}}